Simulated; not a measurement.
{"formula": "Ca4ScAg5", "space_group": "P4/mmm", "property": "Bader charges", "method": {"name": "r²SCAN, with Bader's analysis of the density", "program": "our DFT code", "known_error": "In our tests on over 100 crystals, our DFT code's and VASP's mean charges of an element differed by 0.01 e in the median, and by about 0.3 e at most, in perchlorates, where our DFT code's match a calculation with all the electrons."}, "notes": ["Sites are numbered by element in the order of the structure's list, and are given only where an element's atoms differ by 0.05 e or more.", "A Bader charge is not an oxidation state: in a salt it's usually smaller, and in an alloy it also counts how the atoms share the space.", "Our own script averages the atoms' charges, and gives any maximum of the density on a bond between two like atoms of a non-metal or metalloid to those atoms.", "Electrons between the atoms, as in an electride, count as an atom's unless the density has a maximum there."], "structure": {"cell": {"a": 3.6, "c": 18.425}, "sites": [["Ca", "2g", 0, 0, 0.1909], ["Ca", "2g", 0, 0, 0.3974], ["Sc", "1a", 0, 0, 0], ["Ag", "1d", 0.5, 0.5, 0.5], ["Ag", "2h", 0.5, 0.5, 0.0814], ["Ag", "2h", 0.5, 0.5, 0.2956]], "relaxed_in": "r²SCAN", "starting_structure": "a calculated one from the Alexandria database"}, "values": {"mean_charges_e": {"Ca": 1.33, "Sc": 1.53, "Ag": -1.37}, "charges_of_unlike_sites_e": {"Ag1": -1.33, "Ag2": -1.43, "Ag3": -1.33}, "mean_basin_volumes_Å3": {"Ca": 15.0, "Sc": 12.7, "Ag": 33.2}}, "ground_state": {"method": "r²SCAN", "program": "our DFT code", "energy_above_hull_meV_per_atom": 33, "magnetic_order": "none"}, "run_times": {"this_property": ["Our DFT code, r²SCAN single point with Bader charges (10 atoms, 392 k-points): 50 s on 4 vCPUs (Intel Xeon)."]}}